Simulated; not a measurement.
{"material": "amorphous Ti₀.₇Ta₀.₃O₂.₁₅ on 4H-SiC", "family": "amorphous insulators on GaN and silicon carbide", "design": {"channel": "4H-SiC", "host": "Ti", "guest": "Ta", "share": 0.3, "nitrogen": 0}, "what": "one periodic stack of amorphous Ti₀.₇Ta₀.₃O₂.₁₅ and 4H-SiC(0001), with two interfaces", "formula": "Ta10Ti23C120H24O83Si120", "method": "Quenched from the melt with the learned potential PET-MAD, and partly relaxed in r²SCAN with the channel's inner planes held. The barriers use this stack's line-up, HSE06 edges for the channel, and dielectric-dependent PBE0 edges for the vibrating glass. The channel is two mirrored halves, whose backs are capped with hydrogen and face each other across a gap.", "check_against_measurements": {"summary": "Barriers for holes were compared with 18 photoemission values from three groups, mostly of simple oxides on GaN. A change of insulator within one group's values was 0.63 eV off, against 1.03 eV for predicting no change, but among the metal oxides alone it was hardly better than predicting no change. Barriers for electrons failed the same check (1.6 eV off, no better than no change), and oxynitrides, the interface's own dipole and the other properties are unchecked.", "properties": {"barrier for holes": {"bar": "missed, with an error in a change of 0.63 eV, where 0.5 was allowed and predicting no change gives 1.03", "least_change_taken_as_resolved": "0.65 eV"}}, "failed": {"barrier for electrons": "an error in a change of 1.63 eV, against a bar of 0.50 and 1.60 for predicting no change"}}, "known_limit": "Against 12 measured cases on GaN and SiC, ten of this method's conduction edges were within about 0.8 eV, as often high as low. MgO's was about 3 eV too low, and that of an oxide of Al and Ti 1.5 eV too high. So a change in the barrier for electrons between insulators was no better than predicting none.", "caveats": ["By our own rule, a cell is partly crystallised if its cations' strongest Bragg peak is over half a perfect crystal's. Glassy ones have 0.15 to 0.4 of it, and some lie between.", "The hybrid's gaps of these glasses can miss those of real films by about 2 eV either way. Silica's is 9.9 eV against a measured 8.9 (Afanas'ev and Stesmans, 2000), and MgO's barriers on GaN are 2.3 eV for holes and 0.1 for electrons, against a measured 1.2 and 2.8 (Supardan and colleagues, 2019)."], "quench_ps": 13.8, "partly_crystallised": false, "strongest_bragg_peak_of_the_cations": 0.348, "barriers_ev": {"electrons": -0.346, "holes": 2.086}, "r2scan_gap_at_one_k_point_ev": 1.493, "largest_force_left_ev_angstrom": 0.324, "structure_from_learned_potential": {"lattice_angstrom": [[9.228, 5.328, 0.0], [-9.228, 5.328, 0.0], [0.0, 0.0, 48.219]], "sites_fractional": [["Si", 0.9987, 0.5003, 0.5672], ["Si", 0.1638, 0.8325, 0.5686], ["Si", 0.996, 0.0026, 0.5679], ["Si", 0.1655, 0.3326, 0.5682], ["Si", 0.3329, 0.6695, 0.569], ["Si", 0.3295, 0.1621, 0.5686], ["Si", 0.4973, 0.4983, 0.5699], ["Si", 0.6623, 0.8362, 0.5691], ["Si", 0.5026, 0.0045, 0.5674], ["Si", 0.6692, 0.3337, 0.5688], ["Si", 0.8341, 0.6684, 0.569], ["Si", 0.8323, 0.1685, 0.5677], ["C", 0.1659, 0.6669, 0.5554], ["C", 0.3316, 0.9979, 0.5553], ["C", 0.1662, 0.1668, 0.555], ["C", 0.3328, 0.5015, 0.5563], ["C", 0.4976, 0.8341, 0.5547], ["C", 0.4991, 0.3319, 0.5567], ["C", 0.6652, 0.6674, 0.5571], ["C", 0.8291, 0.0003, 0.555], ["C", 0.668, 0.1694, 0.5544], ["C", 0.8324, 0.5017, 0.5549], ["C", 0.9988, 0.8357, 0.5556], ["C", 0.9999, 0.3345, 0.5548], ["Si", 0.1668, 0.6668, 0.5162], ["Si", 0.3327, 0.9994, 0.5162], ["Si", 0.1667, 0.1666, 0.5161], ["Si", 0.3334, 0.5005, 0.5166], ["Si", 0.4995, 0.8333, 0.5161], ["Si", 0.4998, 0.3331, 0.5168], ["Si", 0.6663, 0.6668, 0.517], ["Si", 0.8321, 0.9998, 0.5161], ["Si", 0.6671, 0.1672, 0.5158], ["Si", 0.833, 0.5002, 0.5161], ["Si", 0.9998, 0.8337, 0.5164], ["Si", 0.9999, 0.3335, 0.516], ["C", 0.1667, 0.5, 0.5032], ["C", 0.3333, 0.8333, 0.5032], ["C", 0.1667, 1.0, 0.5032], ["C", 0.3333, 0.3333, 0.5032], ["C", 0.5, 0.6667, 0.5032], ["C", 0.5, 0.1667, 0.5032], ["C", 0.6667, 0.5, 0.5032], ["C", 0.8333, 0.8333, 0.5032], ["C", 0.6667, 1.0, 0.5032], ["C", 0.8333, 0.3333, 0.5032], ["C", 0.0, 0.6667, 0.5032], ["C", 0.0, 0.1667, 0.5032], ["Si", 0.1667, 0.5, 0.4639], ["Si", 0.3333, 0.8333, 0.4639], ["Si", 0.1667, 1.0, 0.4639], ["Si", 0.3333, 0.3333, 0.4639], ["Si", 0.5, 0.6667, 0.4639], ["Si", 0.5, 0.1667, 0.4639], ["Si", 0.6667, 0.5, 0.4639], ["Si", 0.8333, 0.8333, 0.4639], ["Si", 0.6667, 1.0, 0.4639], ["Si", 0.8333, 0.3333, 0.4639], ["Si", 0.0, 0.6667, 0.4639], ["Si", 0.0, 0.1667, 0.4639], ["C", 0.1667, 0.6667, 0.4508], ["C", 0.3333, 0.0, 0.4508], ["C", 0.1667, 0.1667, 0.4508], ["C", 0.3333, 0.5, 0.4508], ["C", 0.5, 0.8333, 0.4508], ["C", 0.5, 0.3333, 0.4508], ["C", 0.6667, 0.6667, 0.4508], ["C", 0.8333, 0.0, 0.4508], ["C", 0.6667, 0.1667, 0.4508], ["C", 0.8333, 0.5, 0.4508], ["C", 0.0, 0.8333, 0.4508], ["C", 0.0, 0.3333, 0.4508], ["Si", 0.1667, 0.6667, 0.4117], ["Si", 0.3333, 0.0, 0.4117], ["Si", 0.1667, 0.1667, 0.4117], ["Si", 0.3333, 0.5, 0.4117], ["Si", 0.5, 0.8333, 0.4117], ["Si", 0.5, 0.3333, 0.4117], ["Si", 0.6667, 0.6667, 0.4117], ["Si", 0.8333, 0.0, 0.4117], ["Si", 0.6667, 0.1667, 0.4117], ["Si", 0.8333, 0.5, 0.4117], ["Si", 0.0, 0.8333, 0.4117], ["Si", 0.0, 0.3333, 0.4117], ["C", 1.0, 0.5, 0.3987], ["C", 0.1667, 0.8333, 0.3987], ["C", 0.0, 0.0, 0.3987], ["C", 0.1667, 0.3333, 0.3987], ["C", 0.3333, 0.6667, 0.3987], ["C", 0.3333, 0.1667, 0.3987], ["C", 0.5, 0.5, 0.3987], ["C", 0.6667, 0.8333, 0.3987], ["C", 0.5, 1.0, 0.3987], ["C", 0.6667, 0.3333, 0.3987], ["C", 0.8333, 0.6667, 0.3987], ["C", 0.8333, 0.1667, 0.3987], ["Si", 1.0, 0.5, 0.3595], ["Si", 0.1667, 0.8333, 0.3595], ["Si", 0.0, 0.0, 0.3595], ["Si", 0.1667, 0.3333, 0.3595], ["Si", 0.3333, 0.6667, 0.3595], ["Si", 0.3333, 0.1667, 0.3595], ["Si", 0.5, 0.5, 0.3595], ["Si", 0.6667, 0.8333, 0.3595], ["Si", 0.5, 1.0, 0.3595], ["Si", 0.6667, 0.3333, 0.3595], ["Si", 0.8333, 0.6667, 0.3595], ["Si", 0.8333, 0.1667, 0.3595], ["C", 0.1667, 0.6667, 0.3464], ["C", 0.3333, 0.0, 0.3464], ["C", 0.1667, 0.1667, 0.3464], ["C", 0.3333, 0.5, 0.3464], ["C", 0.5, 0.8333, 0.3464], ["C", 0.5, 0.3333, 0.3464], ["C", 0.6667, 0.6667, 0.3464], ["C", 0.8333, 0.0, 0.3464], ["C", 0.6667, 0.1667, 0.3464], ["C", 0.8333, 0.5, 0.3464], ["C", 0.0, 0.8333, 0.3464], ["C", 0.0, 0.3333, 0.3464], ["H", 0.1667, 0.6667, 0.3242], ["H", 0.3333, 0.0, 0.3242], ["H", 0.1667, 0.1667, 0.3242], ["H", 0.3333, 0.5, 0.3242], ["H", 0.5, 0.8333, 0.3242], ["H", 0.5, 0.3333, 0.3242], ["H", 0.6667, 0.6667, 0.3242], ["H", 0.8333, 0.0, 0.3242], ["H", 0.6667, 0.1667, 0.3242], ["H", 0.8333, 0.5, 0.3242], ["H", 0.0, 0.8333, 0.3242], ["H", 0.0, 0.3333, 0.3242], ["Si", 0.005, 0.5047, 0.9986], ["Si", 0.1633, 0.8345, 0.0015], ["Si", 0.993, 0.9985, 0.9981], ["Si", 0.169, 0.3444, 0.9965], ["Si", 0.3347, 0.6727, 0.002], ["Si", 0.3306, 0.1679, 0.0002], ["Si", 0.5021, 0.5005, 0.0], ["Si", 0.666, 0.8344, 0.0007], ["Si", 0.499, 0.0024, 0.0014], ["Si", 0.6646, 0.3333, 0.0002], ["Si", 0.8303, 0.6679, 0.0002], ["Si", 0.8306, 0.1703, 0.9995], ["C", 0.1662, 0.6696, 0.0141], ["C", 0.3311, 0.0021, 0.0132], ["C", 0.1631, 0.1701, 0.0102], ["C", 0.3353, 0.503, 0.0124], ["C", 0.5011, 0.8372, 0.0137], ["C", 0.4983, 0.3328, 0.0134], ["C", 0.6647, 0.6665, 0.0137], ["C", 0.832, 0.0037, 0.0128], ["C", 0.6654, 0.1693, 0.0138], ["C", 0.834, 0.5009, 0.0115], ["C", 0.9969, 0.8352, 0.0133], ["C", 0.0009, 0.336, 0.0117], ["Si", 0.166, 0.6667, 0.0526], ["Si", 0.333, 0.0006, 0.0524], ["Si", 0.1654, 0.1676, 0.0511], ["Si", 0.3335, 0.4999, 0.0519], ["Si", 0.5005, 0.8341, 0.0526], ["Si", 0.4998, 0.3331, 0.0523], ["Si", 0.6662, 0.6664, 0.0524], ["Si", 0.8336, 0.001, 0.0519], ["Si", 0.6668, 0.1673, 0.0525], ["Si", 0.8337, 0.5, 0.0516], ["Si", 0.9991, 0.8337, 0.0522], ["Si", 0.0006, 0.3337, 0.0514], ["C", 0.1667, 0.5, 0.0652], ["C", 0.3333, 0.8333, 0.0652], ["C", 0.1667, 1.0, 0.0652], ["C", 0.3333, 0.3333, 0.0652], ["C", 0.5, 0.6667, 0.0652], ["C", 0.5, 0.1667, 0.0652], ["C", 0.6667, 0.5, 0.0652], ["C", 0.8333, 0.8333, 0.0652], ["C", 0.6667, 1.0, 0.0652], ["C", 0.8333, 0.3333, 0.0652], ["C", 0.0, 0.6667, 0.0652], ["C", 0.0, 0.1667, 0.0652], ["Si", 0.1667, 0.5, 0.1044], ["Si", 0.3333, 0.8333, 0.1044], ["Si", 0.1667, 1.0, 0.1044], ["Si", 0.3333, 0.3333, 0.1044], ["Si", 0.5, 0.6667, 0.1044], ["Si", 0.5, 0.1667, 0.1044], ["Si", 0.6667, 0.5, 0.1044], ["Si", 0.8333, 0.8333, 0.1044], ["Si", 0.6667, 1.0, 0.1044], ["Si", 0.8333, 0.3333, 0.1044], ["Si", 0.0, 0.6667, 0.1044], ["Si", 0.0, 0.1667, 0.1044], ["C", 0.1667, 0.6667, 0.1175], ["C", 0.3333, 0.0, 0.1175], ["C", 0.1667, 0.1667, 0.1175], ["C", 0.3333, 0.5, 0.1175], ["C", 0.5, 0.8333, 0.1175], ["C", 0.5, 0.3333, 0.1175], ["C", 0.6667, 0.6667, 0.1175], ["C", 0.8333, 0.0, 0.1175], ["C", 0.6667, 0.1667, 0.1175], ["C", 0.8333, 0.5, 0.1175], ["C", 0.0, 0.8333, 0.1175], ["C", 0.0, 0.3333, 0.1175], ["Si", 0.1667, 0.6667, 0.1567], ["Si", 0.3333, 0.0, 0.1567], ["Si", 0.1667, 0.1667, 0.1567], ["Si", 0.3333, 0.5, 0.1567], ["Si", 0.5, 0.8333, 0.1567], ["Si", 0.5, 0.3333, 0.1567], ["Si", 0.6667, 0.6667, 0.1567], ["Si", 0.8333, 0.0, 0.1567], ["Si", 0.6667, 0.1667, 0.1567], ["Si", 0.8333, 0.5, 0.1567], ["Si", 0.0, 0.8333, 0.1567], ["Si", 0.0, 0.3333, 0.1567], ["C", 1.0, 0.5, 0.1696], ["C", 0.1667, 0.8333, 0.1696], ["C", 0.0, 0.0, 0.1696], ["C", 0.1667, 0.3333, 0.1696], ["C", 0.3333, 0.6667, 0.1696], ["C", 0.3333, 0.1667, 0.1696], ["C", 0.5, 0.5, 0.1696], ["C", 0.6667, 0.8333, 0.1696], ["C", 0.5, 1.0, 0.1696], ["C", 0.6667, 0.3333, 0.1696], ["C", 0.8333, 0.6667, 0.1696], ["C", 0.8333, 0.1667, 0.1696], ["Si", 1.0, 0.5, 0.2089], ["Si", 0.1667, 0.8333, 0.2089], ["Si", 0.0, 0.0, 0.2089], ["Si", 0.1667, 0.3333, 0.2089], ["Si", 0.3333, 0.6667, 0.2089], ["Si", 0.3333, 0.1667, 0.2089], ["Si", 0.5, 0.5, 0.2089], ["Si", 0.6667, 0.8333, 0.2089], ["Si", 0.5, 1.0, 0.2089], ["Si", 0.6667, 0.3333, 0.2089], ["Si", 0.8333, 0.6667, 0.2089], ["Si", 0.8333, 0.1667, 0.2089], ["C", 0.1667, 0.6667, 0.2219], ["C", 0.3333, 0.0, 0.2219], ["C", 0.1667, 0.1667, 0.2219], ["C", 0.3333, 0.5, 0.2219], ["C", 0.5, 0.8333, 0.2219], ["C", 0.5, 0.3333, 0.2219], ["C", 0.6667, 0.6667, 0.2219], ["C", 0.8333, 0.0, 0.2219], ["C", 0.6667, 0.1667, 0.2219], ["C", 0.8333, 0.5, 0.2219], ["C", 0.0, 0.8333, 0.2219], ["C", 0.0, 0.3333, 0.2219], ["H", 0.1667, 0.6667, 0.2441], ["H", 0.3333, 0.0, 0.2441], ["H", 0.1667, 0.1667, 0.2441], ["H", 0.3333, 0.5, 0.2441], ["H", 0.5, 0.8333, 0.2441], ["H", 0.5, 0.3333, 0.2441], ["H", 0.6667, 0.6667, 0.2441], ["H", 0.8333, 0.0, 0.2441], ["H", 0.6667, 0.1667, 0.2441], ["H", 0.8333, 0.5, 0.2441], ["H", 0.0, 0.8333, 0.2441], ["H", 0.0, 0.3333, 0.2441], ["O", 0.1067, 0.7053, 0.6563], ["O", 0.8211, 0.0386, 0.7053], ["Ti", 0.3139, 0.0964, 0.6389], ["O", 0.4215, 0.8617, 0.7619], ["Ti", 0.645, 0.1292, 0.9447], ["O", 0.4447, 0.2715, 0.6499], ["O", 0.5976, 0.6106, 0.7652], ["Ta", 0.0078, 0.4995, 0.7695], ["O", 0.6902, 0.3305, 0.6022], ["O", 0.8229, 0.4642, 0.7551], ["O", 0.5852, 0.8053, 0.8665], ["O", 0.3343, 0.4218, 0.71], ["O", 0.1341, 0.6563, 0.9197], ["O", 0.9041, 0.8308, 0.6661], ["Ti", 0.5321, 0.7749, 0.7728], ["O", 0.1345, 0.7194, 0.7584], ["O", 0.2055, 0.9955, 0.6751], ["O", 0.9778, 0.3151, 0.6449], ["O", 0.047, 0.5831, 0.8054], ["Ta", 0.0323, 0.0364, 0.6771], ["Ti", 0.9691, 0.5746, 0.6825], ["O", 0.3114, 0.6917, 0.8487], ["O", 0.3534, 0.6448, 0.8], ["O", 0.2559, 0.283, 0.856], ["Ti", 0.8455, 0.9512, 0.7346], ["O", 0.1186, 0.1237, 0.8109], ["Ta", 0.2731, 0.1393, 0.8333], ["O", 0.6825, 0.7719, 0.9161], ["O", 0.0963, 0.74, 0.7081], ["Ti", 0.2117, 0.4447, 0.6871], ["O", 0.4333, 0.3805, 0.9107], ["O", 0.8193, 0.6723, 0.9664], ["O", 0.569, 0.4118, 0.733], ["O", 0.2503, 0.9858, 0.9134], ["Ti", 0.009, 0.1729, 0.6231], ["O", 0.0359, 0.5215, 0.9655], ["Ti", 0.0957, 0.2223, 0.7811], ["O", 0.3719, 0.9471, 0.6458], ["O", 0.3669, 0.8964, 0.71], ["Ti", 0.7321, 0.6115, 0.7426], ["O", 0.1532, 0.3189, 0.6017], ["O", 0.9043, 0.7702, 0.7552], ["O", 0.9439, 0.7951, 0.9195], ["Ti", 0.3896, 0.0545, 0.8866], ["O", 0.186, 0.3861, 0.9629], ["Ta", 0.864, 0.2092, 0.6816], ["O", 0.6474, 0.3198, 0.9654], ["O", 0.8105, 0.5757, 0.7008], ["Ti", 0.2642, 0.859, 0.6779], ["O", 0.3736, 0.6496, 0.9166], ["Ti", 0.0824, 0.852, 0.7386], ["O", 0.9971, 0.4246, 0.6906], ["Ti", 0.4515, 0.4437, 0.6404], ["O", 0.4474, 0.9321, 0.8864], ["O", 0.0704, 0.2318, 0.6905], ["O", 0.8451, 0.183, 0.6018], ["Ti", 0.8145, 0.3181, 0.6282], ["O", 0.2789, 0.3412, 0.7673], ["O", 0.1456, 0.8117, 0.6025], ["Ta", 0.5399, 0.8137, 0.9042], ["O", 0.9823, 0.0183, 0.601], ["O", 0.4667, 0.238, 0.8627], ["Ti", 0.9954, 0.6559, 0.6217], ["O", 0.888, 0.0608, 0.6555], ["O", 0.2701, 0.638, 0.6943], ["O", 0.1605, 0.84, 0.9677], ["O", 0.6425, 0.843, 0.6027], ["O", 0.1483, 0.1335, 0.6443], ["Ti", 0.4154, 0.4613, 0.7436], ["O", 0.2384, 0.0026, 0.7559], ["Ti", 0.3859, 0.0253, 0.7776], ["O", 0.6482, 0.0027, 0.9216], ["O", 0.2979, 0.4531, 0.6547], ["O", 0.3072, 0.8925, 0.807], ["O", 0.4112, 0.6429, 0.7428], ["O", 0.3415, 0.686, 0.6033], ["O", 0.5053, 0.5332, 0.8474], ["O", 0.9864, 0.0926, 0.7566], ["Ta", 0.4832, 0.6897, 0.836], ["O", 0.7163, 0.1923, 0.656], ["Ta", 0.116, 0.8123, 0.9299], ["O", 0.5091, 0.4776, 0.966], ["Ta", 0.2831, 0.7179, 0.732], ["O", 0.3188, 0.138, 0.6021], ["O", 0.5013, 0.0097, 0.9675], ["Ti", 0.7472, 0.6881, 0.6823], ["O", 0.3315, 0.6839, 0.9683], ["O", 0.9932, 0.5054, 0.6017], ["O", 0.6152, 0.8059, 0.809], ["O", 0.2413, 0.9903, 0.857], ["Ta", 0.4839, 0.3173, 0.9433], ["Ti", 0.2367, 0.708, 0.8159], ["O", 0.6721, 0.8265, 0.9675], ["O", 0.0011, 0.3305, 0.7836], ["Ti", 0.429, 0.3797, 0.872], ["Ti", 0.6642, 0.2996, 0.7363], ["O", 0.8082, 0.1762, 0.9659], ["O", 0.3984, 0.165, 0.804], ["O", 0.5614, 0.1603, 0.7598], ["O", 0.745, 0.2429, 0.7101], ["O", 0.5358, 0.1956, 0.9199], ["O", 0.1288, 0.5064, 0.7405], ["O", 0.337, 0.1769, 0.9652], ["O", 0.6055, 0.5758, 0.6591], ["O", 0.852, 0.6684, 0.6029], ["Ti", 0.813, 0.8143, 0.9455], ["Ti", 0.2063, 0.5568, 0.9443], ["O", 0.7131, 0.7394, 0.7171], ["O", 0.9678, 0.9745, 0.9646], ["O", 0.5183, 0.0161, 0.6008], ["O", 0.8623, 0.5006, 0.6487], ["O", 0.6964, 0.9109, 0.7573], ["Ta", 0.4891, 0.8499, 0.6237], ["O", 0.0227, 0.9579, 0.7149], ["O", 0.5332, 0.8169, 0.6569], ["O", 0.4874, 0.488, 0.6036]]}, "structure_after_r2scan": {"lattice_angstrom": [[9.228, 5.328, 0.0], [-9.228, 5.328, 0.0], [0.0, 0.0, 48.219]], "sites_fractional": [["Si", 0.0001, 0.4988, 0.5673], ["Si", 0.1649, 0.831, 0.5686], ["Si", 0.9975, 0.0, 0.5675], ["Si", 0.1662, 0.3302, 0.5681], ["Si", 0.3334, 0.6683, 0.5675], ["Si", 0.3309, 0.1604, 0.5689], ["Si", 0.4988, 0.4963, 0.57], ["Si", 0.6647, 0.8348, 0.5691], ["Si", 0.5025, 0.0024, 0.5659], ["Si", 0.6708, 0.3317, 0.5693], ["Si", 0.8365, 0.6662, 0.5694], ["Si", 0.8342, 0.1672, 0.5677], ["C", 0.1662, 0.6656, 0.5551], ["C", 0.3318, 0.9965, 0.5551], ["C", 0.1675, 0.165, 0.555], ["C", 0.334, 0.4999, 0.5564], ["C", 0.4998, 0.8327, 0.5543], ["C", 0.5007, 0.3307, 0.557], ["C", 0.6671, 0.6661, 0.5577], ["C", 0.8304, 0.9989, 0.5551], ["C", 0.6692, 0.168, 0.5545], ["C", 0.8335, 0.4998, 0.5553], ["C", 0.9998, 0.8335, 0.5557], ["C", 0.001, 0.3335, 0.555], ["Si", 0.1665, 0.6665, 0.516], ["Si", 0.3323, 0.999, 0.5161], ["Si", 0.167, 0.1663, 0.5162], ["Si", 0.3335, 0.4999, 0.5166], ["Si", 0.5001, 0.8331, 0.5157], ["Si", 0.5002, 0.3327, 0.5169], ["Si", 0.6669, 0.6666, 0.5171], ["Si", 0.8321, 0.9995, 0.5161], ["Si", 0.6675, 0.1673, 0.5158], ["Si", 0.833, 0.4998, 0.5163], ["Si", 1.0, 0.8333, 0.5164], ["Si", 0.0001, 0.3333, 0.516], ["C", 0.1667, 0.5, 0.5032], ["C", 0.3333, 0.8333, 0.5032], ["C", 0.1667, 1.0, 0.5032], ["C", 0.3333, 0.3333, 0.5032], ["C", 0.5, 0.6667, 0.5032], ["C", 0.5, 0.1667, 0.5032], ["C", 0.6667, 0.5, 0.5032], ["C", 0.8333, 0.8333, 0.5032], ["C", 0.6667, 1.0, 0.5032], ["C", 0.8333, 0.3333, 0.5032], ["C", 0.0, 0.6667, 0.5032], ["C", 0.0, 0.1667, 0.5032], ["Si", 0.1667, 0.5, 0.4639], ["Si", 0.3333, 0.8333, 0.4639], ["Si", 0.1667, 1.0, 0.4639], ["Si", 0.3333, 0.3333, 0.4639], ["Si", 0.5, 0.6667, 0.4639], ["Si", 0.5, 0.1667, 0.4639], ["Si", 0.6667, 0.5, 0.4639], ["Si", 0.8333, 0.8333, 0.4639], ["Si", 0.6667, 1.0, 0.4639], ["Si", 0.8333, 0.3333, 0.4639], ["Si", 0.0, 0.6667, 0.4639], ["Si", 0.0, 0.1667, 0.4639], ["C", 0.1667, 0.6667, 0.4508], ["C", 0.3333, 0.0, 0.4508], ["C", 0.1667, 0.1667, 0.4508], ["C", 0.3333, 0.5, 0.4508], ["C", 0.5, 0.8333, 0.4508], ["C", 0.5, 0.3333, 0.4508], ["C", 0.6667, 0.6667, 0.4508], ["C", 0.8333, 0.0, 0.4508], ["C", 0.6667, 0.1667, 0.4508], ["C", 0.8333, 0.5, 0.4508], ["C", 0.0, 0.8333, 0.4508], ["C", 0.0, 0.3333, 0.4508], ["Si", 0.1667, 0.6667, 0.4117], ["Si", 0.3333, 0.0, 0.4117], ["Si", 0.1667, 0.1667, 0.4117], ["Si", 0.3333, 0.5, 0.4117], ["Si", 0.5, 0.8333, 0.4117], ["Si", 0.5, 0.3333, 0.4117], ["Si", 0.6667, 0.6667, 0.4117], ["Si", 0.8333, 0.0, 0.4117], ["Si", 0.6667, 0.1667, 0.4117], ["Si", 0.8333, 0.5, 0.4117], ["Si", 0.0, 0.8333, 0.4117], ["Si", 0.0, 0.3333, 0.4117], ["C", 1.0, 0.5, 0.3987], ["C", 0.1667, 0.8333, 0.3987], ["C", 0.0, 0.0, 0.3987], ["C", 0.1667, 0.3333, 0.3987], ["C", 0.3333, 0.6667, 0.3987], ["C", 0.3333, 0.1667, 0.3987], ["C", 0.5, 0.5, 0.3987], ["C", 0.6667, 0.8333, 0.3987], ["C", 0.5, 1.0, 0.3987], ["C", 0.6667, 0.3333, 0.3987], ["C", 0.8333, 0.6667, 0.3987], ["C", 0.8333, 0.1667, 0.3987], ["Si", 1.0, 0.5, 0.3595], ["Si", 0.1667, 0.8333, 0.3595], ["Si", 0.0, 0.0, 0.3595], ["Si", 0.1667, 0.3333, 0.3595], ["Si", 0.3333, 0.6667, 0.3595], ["Si", 0.3333, 0.1667, 0.3595], ["Si", 0.5, 0.5, 0.3595], ["Si", 0.6667, 0.8333, 0.3595], ["Si", 0.5, 1.0, 0.3595], ["Si", 0.6667, 0.3333, 0.3595], ["Si", 0.8333, 0.6667, 0.3595], ["Si", 0.8333, 0.1667, 0.3595], ["C", 0.1667, 0.6667, 0.3464], ["C", 0.3333, 0.0, 0.3464], ["C", 0.1667, 0.1667, 0.3464], ["C", 0.3333, 0.5, 0.3464], ["C", 0.5, 0.8333, 0.3464], ["C", 0.5, 0.3333, 0.3464], ["C", 0.6667, 0.6667, 0.3464], ["C", 0.8333, 0.0, 0.3464], ["C", 0.6667, 0.1667, 0.3464], ["C", 0.8333, 0.5, 0.3464], ["C", 0.0, 0.8333, 0.3464], ["C", 0.0, 0.3333, 0.3464], ["H", 0.1667, 0.6667, 0.3242], ["H", 0.3333, 0.0, 0.3242], ["H", 0.1667, 0.1667, 0.3242], ["H", 0.3333, 0.5, 0.3242], ["H", 0.5, 0.8333, 0.3242], ["H", 0.5, 0.3333, 0.3242], ["H", 0.6667, 0.6667, 0.3242], ["H", 0.8333, 0.0, 0.3242], ["H", 0.6667, 0.1667, 0.3242], ["H", 0.8333, 0.5, 0.3242], ["H", 0.0, 0.8333, 0.3242], ["H", 0.0, 0.3333, 0.3242], ["Si", 0.0053, 0.5033, 0.9989], ["Si", 0.1637, 0.8333, 0.0015], ["Si", 0.9935, 0.9973, 0.9983], ["Si", 0.1687, 0.3422, 0.997], ["Si", 0.3348, 0.6712, 0.002], ["Si", 0.3309, 0.1664, 0.0003], ["Si", 0.5019, 0.499, 0.0001], ["Si", 0.6667, 0.833, 0.0006], ["Si", 0.4992, 0.0006, 0.0015], ["Si", 0.6653, 0.3322, 0.0004], ["Si", 0.8308, 0.6667, 0.0005], ["Si", 0.8308, 0.169, 0.9997], ["C", 0.1667, 0.6688, 0.014], ["C", 0.3315, 0.0009, 0.0131], ["C", 0.1638, 0.1688, 0.0102], ["C", 0.3356, 0.502, 0.0124], ["C", 0.5015, 0.8357, 0.0136], ["C", 0.4987, 0.3318, 0.0134], ["C", 0.6648, 0.6652, 0.0137], ["C", 0.8324, 0.0027, 0.0128], ["C", 0.6655, 0.1679, 0.0138], ["C", 0.8343, 0.4998, 0.0116], ["C", 0.9977, 0.834, 0.0133], ["C", 0.0007, 0.3346, 0.0119], ["Si", 0.1661, 0.6666, 0.0526], ["Si", 0.333, 0.0003, 0.0524], ["Si", 0.1655, 0.1672, 0.0511], ["Si", 0.3337, 0.4998, 0.0519], ["Si", 0.5006, 0.8338, 0.0526], ["Si", 0.4998, 0.3329, 0.0524], ["Si", 0.666, 0.6661, 0.0524], ["Si", 0.8335, 0.0007, 0.0519], ["Si", 0.6666, 0.167, 0.0525], ["Si", 0.8338, 0.4998, 0.0517], ["Si", 0.9991, 0.8335, 0.0522], ["Si", 0.0004, 0.3334, 0.0515], ["C", 0.1667, 0.5, 0.0652], ["C", 0.3333, 0.8333, 0.0652], ["C", 0.1667, 1.0, 0.0652], ["C", 0.3333, 0.3333, 0.0652], ["C", 0.5, 0.6667, 0.0652], ["C", 0.5, 0.1667, 0.0652], ["C", 0.6667, 0.5, 0.0652], ["C", 0.8333, 0.8333, 0.0652], ["C", 0.6667, 1.0, 0.0652], ["C", 0.8333, 0.3333, 0.0652], ["C", 0.0, 0.6667, 0.0652], ["C", 0.0, 0.1667, 0.0652], ["Si", 0.1667, 0.5, 0.1044], ["Si", 0.3333, 0.8333, 0.1044], ["Si", 0.1667, 1.0, 0.1044], ["Si", 0.3333, 0.3333, 0.1044], ["Si", 0.5, 0.6667, 0.1044], ["Si", 0.5, 0.1667, 0.1044], ["Si", 0.6667, 0.5, 0.1044], ["Si", 0.8333, 0.8333, 0.1044], ["Si", 0.6667, 1.0, 0.1044], ["Si", 0.8333, 0.3333, 0.1044], ["Si", 0.0, 0.6667, 0.1044], ["Si", 0.0, 0.1667, 0.1044], ["C", 0.1667, 0.6667, 0.1175], ["C", 0.3333, 0.0, 0.1175], ["C", 0.1667, 0.1667, 0.1175], ["C", 0.3333, 0.5, 0.1175], ["C", 0.5, 0.8333, 0.1175], ["C", 0.5, 0.3333, 0.1175], ["C", 0.6667, 0.6667, 0.1175], ["C", 0.8333, 0.0, 0.1175], ["C", 0.6667, 0.1667, 0.1175], ["C", 0.8333, 0.5, 0.1175], ["C", 0.0, 0.8333, 0.1175], ["C", 0.0, 0.3333, 0.1175], ["Si", 0.1667, 0.6667, 0.1567], ["Si", 0.3333, 0.0, 0.1567], ["Si", 0.1667, 0.1667, 0.1567], ["Si", 0.3333, 0.5, 0.1567], ["Si", 0.5, 0.8333, 0.1567], ["Si", 0.5, 0.3333, 0.1567], ["Si", 0.6667, 0.6667, 0.1567], ["Si", 0.8333, 0.0, 0.1567], ["Si", 0.6667, 0.1667, 0.1567], ["Si", 0.8333, 0.5, 0.1567], ["Si", 0.0, 0.8333, 0.1567], ["Si", 0.0, 0.3333, 0.1567], ["C", 1.0, 0.5, 0.1696], ["C", 0.1667, 0.8333, 0.1696], ["C", 0.0, 0.0, 0.1696], ["C", 0.1667, 0.3333, 0.1696], ["C", 0.3333, 0.6667, 0.1696], ["C", 0.3333, 0.1667, 0.1696], ["C", 0.5, 0.5, 0.1696], ["C", 0.6667, 0.8333, 0.1696], ["C", 0.5, 1.0, 0.1696], ["C", 0.6667, 0.3333, 0.1696], ["C", 0.8333, 0.6667, 0.1696], ["C", 0.8333, 0.1667, 0.1696], ["Si", 1.0, 0.5, 0.2089], ["Si", 0.1667, 0.8333, 0.2089], ["Si", 0.0, 0.0, 0.2089], ["Si", 0.1667, 0.3333, 0.2089], ["Si", 0.3333, 0.6667, 0.2089], ["Si", 0.3333, 0.1667, 0.2089], ["Si", 0.5, 0.5, 0.2089], ["Si", 0.6667, 0.8333, 0.2089], ["Si", 0.5, 1.0, 0.2089], ["Si", 0.6667, 0.3333, 0.2089], ["Si", 0.8333, 0.6667, 0.2089], ["Si", 0.8333, 0.1667, 0.2089], ["C", 0.1667, 0.6667, 0.2219], ["C", 0.3333, 0.0, 0.2219], ["C", 0.1667, 0.1667, 0.2219], ["C", 0.3333, 0.5, 0.2219], ["C", 0.5, 0.8333, 0.2219], ["C", 0.5, 0.3333, 0.2219], ["C", 0.6667, 0.6667, 0.2219], ["C", 0.8333, 0.0, 0.2219], ["C", 0.6667, 0.1667, 0.2219], ["C", 0.8333, 0.5, 0.2219], ["C", 0.0, 0.8333, 0.2219], ["C", 0.0, 0.3333, 0.2219], ["H", 0.1667, 0.6667, 0.2441], ["H", 0.3333, 0.0, 0.2441], ["H", 0.1667, 0.1667, 0.2441], ["H", 0.3333, 0.5, 0.2441], ["H", 0.5, 0.8333, 0.2441], ["H", 0.5, 0.3333, 0.2441], ["H", 0.6667, 0.6667, 0.2441], ["H", 0.8333, 0.0, 0.2441], ["H", 0.6667, 0.1667, 0.2441], ["H", 0.8333, 0.5, 0.2441], ["H", 0.0, 0.8333, 0.2441], ["H", 0.0, 0.3333, 0.2441], ["O", 0.131, 0.6938, 0.6568], ["O", 0.8302, 0.0193, 0.705], ["Ti", 0.3202, 0.0914, 0.6394], ["O", 0.4355, 0.8407, 0.762], ["Ti", 0.6467, 0.1227, 0.9449], ["O", 0.4544, 0.2684, 0.6505], ["O", 0.611, 0.5901, 0.7642], ["Ta", 0.0201, 0.4762, 0.7695], ["O", 0.6955, 0.3265, 0.6029], ["O", 0.8343, 0.4396, 0.7552], ["O", 0.5983, 0.8052, 0.8662], ["O", 0.3459, 0.4009, 0.7096], ["O", 0.1362, 0.6515, 0.9194], ["O", 0.9185, 0.8095, 0.6643], ["Ti", 0.5463, 0.7529, 0.7724], ["O", 0.151, 0.6967, 0.7611], ["O", 0.2131, 0.9891, 0.673], ["O", 0.9856, 0.3042, 0.6451], ["O", 0.0594, 0.551, 0.8063], ["Ta", 0.0481, 0.015, 0.6758], ["Ti", 0.9961, 0.5624, 0.6833], ["O", 0.3231, 0.668, 0.8486], ["O", 0.3704, 0.6252, 0.8001], ["O", 0.2728, 0.2811, 0.8546], ["Ti", 0.8563, 0.9284, 0.7331], ["O", 0.1311, 0.1092, 0.8108], ["Ta", 0.2875, 0.1306, 0.8336], ["O", 0.6865, 0.7617, 0.9158], ["O", 0.1063, 0.7121, 0.7118], ["Ti", 0.2162, 0.4171, 0.6875], ["O", 0.4365, 0.3712, 0.91], ["O", 0.8201, 0.6694, 0.9666], ["O", 0.5826, 0.3903, 0.7327], ["O", 0.2576, 0.9838, 0.9136], ["Ti", 0.0159, 0.1639, 0.623], ["O", 0.0369, 0.5192, 0.9656], ["Ti", 0.1071, 0.1988, 0.78], ["O", 0.3881, 0.9501, 0.6441], ["O", 0.3815, 0.8726, 0.7096], ["Ti", 0.7473, 0.5891, 0.7421], ["O", 0.1548, 0.3137, 0.6016], ["O", 0.9165, 0.7447, 0.7556], ["O", 0.9492, 0.7926, 0.9197], ["Ti", 0.4006, 0.0516, 0.8878], ["O", 0.1849, 0.3818, 0.9633], ["Ta", 0.8721, 0.1895, 0.6805], ["O", 0.6486, 0.3169, 0.9655], ["O", 0.8277, 0.5519, 0.7009], ["Ti", 0.3208, 0.8152, 0.6742], ["O", 0.3798, 0.6478, 0.9165], ["Ti", 0.0938, 0.8332, 0.7385], ["O", 0.0059, 0.401, 0.6913], ["Ti", 0.4602, 0.4366, 0.6404], ["O", 0.4545, 0.927, 0.8865], ["O", 0.0804, 0.2098, 0.6902], ["O", 0.8479, 0.1791, 0.6019], ["Ti", 0.8229, 0.3136, 0.628], ["O", 0.2923, 0.3188, 0.7665], ["O", 0.1494, 0.8087, 0.6027], ["Ta", 0.5472, 0.8074, 0.9045], ["O", 0.9824, 0.009, 0.6008], ["O", 0.479, 0.2309, 0.8619], ["Ti", 0.0024, 0.6546, 0.6225], ["O", 0.8945, 0.0447, 0.6551], ["O", 0.2715, 0.6149, 0.6944], ["O", 0.1609, 0.8376, 0.9676], ["O", 0.6433, 0.8408, 0.6034], ["O", 0.155, 0.1291, 0.6429], ["Ti", 0.4282, 0.4404, 0.743], ["O", 0.2541, 0.9783, 0.7562], ["Ti", 0.4, 0.0036, 0.7787], ["O", 0.6527, 0.9947, 0.9223], ["O", 0.3023, 0.4377, 0.6547], ["O", 0.3256, 0.8707, 0.8079], ["O", 0.4216, 0.6211, 0.7426], ["O", 0.3423, 0.6909, 0.6021], ["O", 0.5312, 0.53, 0.848], ["O", 0.0005, 0.063, 0.7563], ["Ta", 0.504, 0.6825, 0.8365], ["O", 0.7252, 0.1803, 0.6554], ["Ta", 0.1204, 0.8085, 0.9298], ["O", 0.5081, 0.4733, 0.9659], ["Ta", 0.2923, 0.6995, 0.7332], ["O", 0.3235, 0.1353, 0.6023], ["O", 0.5018, 0.0058, 0.9674], ["Ti", 0.7675, 0.6626, 0.6813], ["O", 0.3317, 0.6801, 0.9681], ["O", 0.9979, 0.5038, 0.6021], ["O", 0.6315, 0.7934, 0.8083], ["O", 0.2482, 0.9829, 0.8573], ["Ta", 0.4874, 0.3142, 0.9438], ["Ti", 0.2492, 0.6823, 0.8157], ["O", 0.6745, 0.8243, 0.9673], ["O", 0.0101, 0.3029, 0.7823], ["Ti", 0.4428, 0.3732, 0.8718], ["Ti", 0.6747, 0.2755, 0.7365], ["O", 0.81, 0.1747, 0.966], ["O", 0.4095, 0.1442, 0.8043], ["O", 0.5754, 0.138, 0.7606], ["O", 0.7509, 0.2184, 0.71], ["O", 0.5414, 0.1906, 0.9198], ["O", 0.1419, 0.4856, 0.7406], ["O", 0.3387, 0.1743, 0.9651], ["O", 0.6112, 0.5727, 0.6599], ["O", 0.8579, 0.6625, 0.6034], ["Ti", 0.8171, 0.8124, 0.946], ["Ti", 0.2041, 0.5504, 0.9449], ["O", 0.7322, 0.7175, 0.7158], ["O", 0.9695, 0.9734, 0.9647], ["O", 0.5132, 0.0082, 0.5996], ["O", 0.8786, 0.4976, 0.6497], ["O", 0.7078, 0.8862, 0.7559], ["Ta", 0.487, 0.8486, 0.6216], ["O", 0.032, 0.9321, 0.7142], ["O", 0.4651, 0.7839, 0.6585], ["O", 0.4908, 0.4866, 0.604]]}, "definitions": "The barrier for holes is the channel's valence edge less the insulator's, and that for electrons is the insulator's conduction edge less the channel's. By our own rule, the glass's valence edge passes over one filled level for every 20 anions, which in oxides usually puts it 0.2 to 0.7 eV under the highest, and with nitrogen can put it further. Its conduction edge passes over up to as many empty levels that are spread over fewer than ten atoms.", "run_times": ["r²SCAN and HSE06 on the channel's crystal (8 atoms): 8 s on 16 vCPUs (Intel Xeon).", "melt, quench and vibrations of the glass with PET-MAD, 6 runs (104 atoms): 1,724 to 2,009 s each on 4 vCPUs (AMD EPYC).", "r²SCAN relaxation of the glass in the DFT code, 6 runs (104 atoms): 278 to 1,046 s each on 16 vCPUs (AMD EPYC, Intel Xeon).", "levels of the glass in the DFT code, once with HSE06 and twice with dielectric-dependent PBE0, 6 runs (104 atoms): 408 to 972 s each on 16 vCPUs (AMD EPYC, Intel Xeon).", "melt and quench of the insulator on the channel with PET-MAD, 10 runs (284 atoms): 1,342 to 14,908 s each on 16 vCPUs (AMD EPYC).", "r²SCAN relaxation of the stack in the DFT code, 10 runs (380 atoms): 251 to 681 s each on 16 vCPUs (AMD EPYC, Intel Xeon)."]}